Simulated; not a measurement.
{"formula": "ICl3", "space_group": "P2_1/c", "property": "point defect", "of": {"defect": "interstitial H"}, "method": {"name": "HSE06 supercell at one k-point, with the atoms held where r²SCAN+rVV10 left them after a search in PBEsol, and corrected for its size", "program": "VASP 6.6.1, with our DFT code for the band gap and the permittivities, and pydefect 0.10.1 for the correction", "known_error": "Hydrogen's levels were 0.09 eV from measured ones on average in eight semiconductors."}, "notes": ["Charges from +1 to −1 were calculated, in a supercell of 48 atoms whose images lie 10.5 Å apart. There, at one mean-value k-point, away from Γ, VASP relaxed 13 defect structures with PBEsol, and then, with r²SCAN+rVV10, the best at each charge that the defect held. A relaxation stops, often at its first step in the second functional, once it is predicted to gain under 4 meV more in the first or 8 meV in the second, and that gain is counted. One that runs out of steps may have up to 50 meV left. The size correction (after Kumagai and Oba) uses a static permittivity of 4.5 to 11.6 by axis.", "Only its likeliest places were calculated, so a lower one may have been missed. Only the nearest neighbours are listed, so longer bonds may be left out.", "The remaining notes are on the crystal's structure and ground state.", "The gap of a halide in r²SCAN+rVV10 is typically 25 to 35% too narrow, by our tests."], "caution": "Some of these results are doubtful; see the notes after them.", "structure": {"cell": {"a": 5.685, "b": 12.338, "c": 7.247, "beta": 108.73}, "sites": [["I", "4e", 0.0509, 0.1597, 0.0186], ["Cl", "4e", 0.2517, 0.7474, 0.3042], ["Cl", "4e", 0.2936, 0.0775, 0.3212], ["Cl", "4e", 0.2935, 0.0869, 0.8313]], "relaxed_in": "r²SCAN+rVV10", "starting_structure": "a guess, made by putting other elements into another crystal's structure, and relaxing or resizing it with learned potentials"}, "values": {"host_band_gap_eV": 2.89, "stable_charges": [1, 0, -1], "transition_levels": [{"charges": "+1/0", "above_valence_band_eV": 1.42, "below_conduction_band_eV": 1.47}, {"charges": "0/-1", "above_valence_band_eV": 1.96, "below_conduction_band_eV": 0.93}]}, "ground_state": {"method": "r²SCAN+rVV10", "program": "our DFT code", "energy_above_hull_meV_per_atom": 0, "magnetic_order": "none"}, "notes_on_the_results": {"notes": ["VASP then ran HSE06 on three of the defect's structures and on the perfect cell, with the atoms held. Those are the states that were stable in r²SCAN or might become so, and the hybrid hasn't tested any other charge. The valence-band top is the perfect cell's highest level, moved by r²SCAN's step from its k-point to the true top, and the gap of 2.9 eV is HSE06's by our DFT code. These values leave out spin–orbit coupling, which narrows the ground state's gap by 0.02 eV.", "As the Fermi level rises through the gap, the defect's charge goes from +1 to 0, then −1. (+1/0) lies 1.42 eV above the valence-band top and 1.47 eV below the conduction-band bottom. (0/−1) lies 1.96 eV above the valence-band top and 0.93 eV below the conduction-band bottom.", "Counting from the valence-band top, the study from r²SCAN+rVV10's energies, in the same gap, has (+1/0) at 1.32 eV; (0/−1) at 1.99 eV.", "At a charge of +1, it has 2 Cl at 1.44 to 1.74 Å. At a charge of 0, with one unpaired electron and 82% of the atoms' spin on one I and one Cl, it has 1 Cl at 1.31 Å. At a charge of −1, it has 1 Cl at 1.29 Å, and 3 Cl atoms have moved 0.8 Å off their sites.", "At a charge of −1 at least one starting structure didn't settle, or rearranged the whole cell, and is left out.", "HSE06 often makes so wide a gap too narrow, by a few tenths of an eV or, in the widest, by over 2 eV, so levels may lie further from one edge or both than is given, and one just inside the true gap may be missed."]}, "run_times": {"this_property": ["Our DFT code, r²SCAN single point (16 atoms, 24 k-points): 18 s on 4 vCPUs (Intel Xeon).", "Our DFT code, r²SCAN single point (16 atoms, 90 k-points): 13 s on 16 vCPUs (Intel Xeon).", "Our DFT code, r²SCAN single point with band energies, 4 runs (16 atoms, 24 k-points): from 7 s (bands at 42 k-points) to 12 s (bands at 72 k-points) on 16 vCPUs (Intel Xeon), summing to 37 s.", "Our DFT code, r²SCAN single point with band energies, 3 runs (16 atoms): from 28 s to 29 s (both of those: 24 k-points, bands at 15 k-points) on 4 vCPUs (Intel Xeon), summing to 85 s.", "Our DFT code, HSE06 single point with band energies (16 atoms, 24 k-points, bands at 4 k-points): 95 s on 32 vCPUs (Intel Xeon).", "Our DFT code, r²SCAN DFPT Γ-point phonons, permittivity and Born charges with their ground state (16 atoms, 40 k-points, further k-points of its own for the field's response): 80 s on 16 vCPUs (Intel Xeon).", "pydefect, finite-size charge corrections, 16 runs: 2 to 3 s each on 4 vCPUs (AMD EPYC), summing to 37 s.", "Its runs, timed or not, include those on the perfect crystal, and the semilocal search for the defect's structures."]}}